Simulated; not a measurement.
{"formula": "SrMgNi8Sn4", "space_group": "I422", "property": "electric field gradients and quadrupole couplings", "method": {"name": "r²SCAN", "program": "our DFT code", "known_error": "In our tests on 74 crystals, 83 quadrupole couplings of various elements lay typically 10% from the measured ones, and within 25% four times in five, though small ones can be far off."}, "notes": ["The gradients are for atoms at rest. Vzz is the tensor's principal value of largest size. A coupling is the size of eQVzz/h, for the isotope's tabulated quadrupole moment Q (Stone, IAEA, INDC(NDS)-0833, 2021).", "Spin–orbit coupling is left out, which can move the gradients at and beside Sn. In our tests it moved some heavy elements' by next to nothing, and Bi's in Bi₂Se₃ by over half.", "The gradient at Ni is less sure than the known error says. In our repeats of gradients over 0.3 × 10²¹ V/m² that passed our other checks, our DFT code's and VASP's sizes differed by over a quarter at 17 of 48 sites of Ni and 12 of 44 of Ir, against 4% of all others."], "caution": "Some of these results are doubtful; see the notes after them.", "values": {"sites": {"Sr": {"Vzz_1e21_V_per_m2": 10.5, "asymmetry": 0.0, "isotope": "87Sr", "quadrupole_coupling_size_MHz": 77.6, "highest_NQR_line_MHz": 12.9}, "Mg": {"Vzz_1e21_V_per_m2": 2.42, "asymmetry": 0.0, "Vzz_axis": "along c", "isotope": "25Mg", "quadrupole_coupling_size_MHz": 11.6, "highest_NQR_line_MHz": 3.49}, "Ni": {"Vzz_1e21_V_per_m2": -2.62, "asymmetry": 0.74, "isotope": "61Ni", "quadrupole_coupling_size_MHz": 10.2, "highest_NQR_line_MHz": 5.57}, "Sn": {"Vzz_1e21_V_per_m2": 12.9, "asymmetry": 0.57}}}, "structure": {"cell": {"a": 7.609, "c": 7.819}, "sites": [["Sr", "2a", 0, 0, 0], ["Mg", "2b", 0, 0, 0.5], ["Ni", "16k", 0.1357, 0.3503, 0.5841], ["Sn", "8j", 0.3444, 0.8444, 0.25]], "relaxed_in": "r²SCAN", "starting_structure": "a calculated one, made by putting other elements into a structure from the Materials Project or the Crystallography Open Database and relaxing it with the learned potential PET-OMat"}, "ground_state": {"method": "r²SCAN", "program": "our DFT code", "energy_above_hull_meV_per_atom": 43, "magnetic_order": "none"}, "notes_on_the_results": {"notes": ["At Sr, Ni and Sn, a coarser mesh of k-points may change the gradient by up to a quarter, or by 0.04 × 10²¹ V/m² where it is small."]}, "run_times": {"this_property": ["Our DFT code, r²SCAN single point with electric field gradients (14 atoms, 864 k-points): 51 s on 16 vCPUs (Intel Xeon).", "Our DFT code, r²SCAN single point with electric field gradients (14 atoms, 8×8×8 k-mesh): 84 s on 4 vCPUs (Intel Xeon).", "Together these used 19 vCPU-minutes."]}}